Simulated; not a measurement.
{"formula": "BaNiF5", "space_group": "Immm", "property": "relaxed structure and formation energy", "method": {"name": "r²SCAN+U (U = 2.4 eV on Ni)", "program": "dft", "known_error": "On oxides and halides with a U in our tests, it missed measured formation enthalpies by 0.03 eV per atom and volumes by 1% on average. Its competing phases and elements may have used any of our builds. Put on one zero, their energies agreed within 0.13 meV per atom in nine of ten, but about one magnetic run in fifty ended in another state."}, "notes": ["A learned potential took the relaxation's first steps, and DFT finished it. No distortion of lower symmetry was looked for, except any that an order of spins or orbitals brings, so the crystal may be unstable against one.", "The hull is built from a list of measured and predicted phases of these elements, in the same method. Most of those were relaxed by a learned potential and then loosely by DFT, which in a few left the potential's cell as it was.", "The energies of the metals with a U, and of O₂, F₂ and Cl₂, each have a shift that is fitted to measured formation enthalpies.", "In our tests on fluorides of Cr and Co, the method favoured the metal's higher valence by about 0.2 eV per metal atom, which bears on the energy above the hull.", "A label such as F1 counts that element's sites, in the structure's order.", "The formation energy is relative to bcc Ba, Ni's fitted energy and F₂'s fitted energy.", "Its gap is called direct or indirect in the zone of the magnetic cell, which is twice as large as the crystal's primitive cell and folds its bands.", "In our tests on five chlorides and bromides, the gap in r²SCAN with a U was up to 1.5 eV too narrow. We have tested no fluoride, whose gap may be several eV too narrow.", "r²SCAN+U can choose the wrong magnetic order, or give one to a crystal that really has none."], "caution": "Some of these results are doubtful; see the notes after them.", "values": {"formation_energy_eV_per_atom": -2.928, "energy_above_hull_meV_per_atom": 31, "band_gap_eV": 2.21, "gap_is_direct": true, "least_direct_gap_eV": 2.21, "density_g_per_cm3": 5.14, "volume_Å3_per_atom": 13.43, "magnetic_order": "antiferromagnetic", "kind_of_order_is_decided_in_this_method": true, "net_moment_μB_per_formula_unit": 0.0, "dimensions_of_bonding": 3, "is_polar": false, "nearest_neighbours_Å": {"Ni–F": 1.79, "Ba–F": 2.78}, "neighbours": {"Ba": "14 F (2 at 2.78, 8 at 2.85 and 4 at 3.07 Å)", "Ni": "6 F (4 at 1.79 and 2 at 2.11 Å) [NiF₆ octahedron, uneven bonds, angles 86 to 94°]", "F1": "2 Ni at 2.11 Å (180° apart) and 2 Ba at 2.78 Å", "F2": "1 Ni at 1.79 Å and 3 Ba (2 at 2.85 and 1 at 3.07 Å)"}, "shortest_distances_of_other_pairs_Å": {"Ba–Ni": 3.49}, "lowest_mixture_of_other_formulas": [{"formula": "BaNiF6", "space_group": "R-3m", "share_of_atoms": 0.571, "formation_energy_eV_per_atom": -2.687, "structure_is_from": "the Materials Project"}, {"formula": "Ba6Ni7F26", "space_group": "Immm", "share_of_atoms": 0.398, "formation_energy_eV_per_atom": -3.204, "structure_is_by_analogy": true}, {"formula": "BaF2", "space_group": "Fm-3m", "share_of_atoms": 0.031, "formation_energy_eV_per_atom": -4.197, "structure_is_from": "the Materials Project"}], "energy_above_that_mixture_meV_per_atom": 11}, "structure": {"cell": {"a": 4.229, "b": 5.555, "c": 8.004}, "sites": [["Ba", "2a", 0, 0, 0], ["Ni", "2c", 0.5, 0.5, 0], ["F", "2d", 0.5, 0, 0.5], ["F", "8l", 0, 0.2355, 0.3472]], "relaxed_in": "r²SCAN+U (U = 2.4 eV on Ni)", "before_relaxation": {"source": "a calculated one from the Alexandria database", "space_group": "C2/c", "cell": {"a": 9.767, "b": 6.983, "c": 8.176, "beta": 115.18}, "sites": [["Ba", "4e", 0, 0.4499, 0.25], ["Ni", "4a", 0, 0, 0], ["F", "4e", 0, 0.0598, 0.25], ["F", "8f", 0.0148, 0.2698, 0.9736], ["F", "8f", 0.2084, 0.0205, 0.6078]]}}, "notes_on_the_results": {"notes": ["The crystal's relaxation moved far from the starting structure.", "The crystal's relaxation began in space group C2/c with 14 atoms in the primitive cell, and ended within 0.03 Å of the higher symmetry of space group Immm.", "Through its 14 F, Ba shares faces with 2 Ba and 4 Ni, edges with 8 Ba and 2 Ni, and corners with 2 Ba. Through its 6 F, Ni shares faces with 4 Ba, edges with 2 Ba, and corners with 2 Ni (Ni–F–Ni 180°).", "The crystal lies 31 meV per atom above another structure of this formula, one built by analogy with a form of BaMnF₅, in space group P2_12_12_1. That structure has a formation energy of −2.958 eV per atom and 13.6 Å³ per atom, and is listed with 28 atoms in its primitive cell. On its own mesh of k-points, that structure's gap is 1.3 eV in r²SCAN+U (a full calculation may find another magnetic order, and a gap that differs by about 1 eV).", "Occupations of the d shells' natural orbitals, out of 1 for each spin, with U = 2.4 eV on Ni: Ni, majority 1.00 × 3, 0.99, 0.49 and minority 1.00 × 3, 0.33, 0.18.", "The electrons with a U may settle in several states, and this is the lowest that a search found in this cell."]}, "run_times": {"relaxation_and_ground_state": ["The learned potential PET-OMat, first guess at the structure, which DFT may not use (14 atoms): 7 s on 4 vCPUs (AMD EPYC).", "r²SCAN+U single point, 15 runs (14 atoms): from 8 s (45 k-points, light settings) to 28 s (48 k-points, spin-polarised) on 4 vCPUs (AMD EPYC), summing to 4.8 min.", "r²SCAN+U single point, 11 runs (spin-polarised, light settings): from 12 s (28 atoms, 24 k-points) to 22 s (28 atoms, 36 k-points) on 16 vCPUs (AMD EPYC), summing to 3.0 min.", "r²SCAN+U search for the lowest filling of the orbitals, 3 runs (14 atoms, 15 k-points, spin-polarised, light settings): 16 to 70 s each on 4 vCPUs (AMD EPYC), summing to 2.2 min.", "r²SCAN+U relaxation, 8 runs (spin-polarised): from 18 s (14 atoms, 48 k-points, 4 steps) to 38 s (28 atoms, 30 k-points, 10 steps) on 16 vCPUs (AMD EPYC), summing to 3.6 min.", "r²SCAN+U single point with band energies, 2 runs (14 atoms, 196 k-points, spin-polarised): 28 s (bands at 59 k-points) and 47 s (bands at 187 k-points) on 16 vCPUs (AMD EPYC).", "Together these used 2.6 vCPU-hours."]}}